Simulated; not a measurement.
{"formula": "LiPO2F2", "space_group": "C2/c", "property": "electric field gradients and quadrupole couplings", "method": {"name": "r²SCAN", "program": "dft", "known_error": "In our tests on 74 crystals, 83 quadrupole couplings of various elements lay typically 10% from the measured ones, and within 25% four times in five, though small ones can be far off."}, "notes": ["The gradients are for atoms at rest. Vzz is the tensor's principal value of largest size. A coupling is the size of eQVzz/h, for the isotope's tabulated quadrupole moment Q (Stone, IAEA, INDC(NDS)-0833, 2021). A site's number counts its element's sites in the structure's order.", "The remaining notes are on the crystal's structure and ground state.", "The gap in r²SCAN is typically 20 to 30% too narrow, by our tests."], "caution": "Some of these results are doubtful; see the notes after them.", "values": {"sites": {"Li1": {"Vzz_1e21_V_per_m2": -0.059, "asymmetry": 0.88, "Vzz_axis": "along b", "isotope": "7Li", "quadrupole_coupling_size_MHz": 0.057, "highest_NQR_line_MHz": 0.032}, "Li2": {"Vzz_1e21_V_per_m2": -0.054, "asymmetry": 0.42, "Vzz_axis": "along b", "isotope": "7Li", "quadrupole_coupling_size_MHz": 0.053, "highest_NQR_line_MHz": 0.027}, "P1": {"Vzz_1e21_V_per_m2": -8.18, "asymmetry": 0.54}, "P2": {"Vzz_1e21_V_per_m2": -8.15, "asymmetry": 0.54}, "P3": {"Vzz_1e21_V_per_m2": -7.95, "asymmetry": 0.62}, "O1": {"Vzz_1e21_V_per_m2": 8.35, "asymmetry": 0.03, "isotope": "17O", "quadrupole_coupling_size_MHz": 5.17, "highest_NQR_line_MHz": 1.55}, "O2": {"Vzz_1e21_V_per_m2": 8.31, "asymmetry": 0.23, "isotope": "17O", "quadrupole_coupling_size_MHz": 5.14, "highest_NQR_line_MHz": 1.53}, "O3": {"Vzz_1e21_V_per_m2": 8.4, "asymmetry": 0.05, "isotope": "17O", "quadrupole_coupling_size_MHz": 5.2, "highest_NQR_line_MHz": 1.56}, "O4": {"Vzz_1e21_V_per_m2": 8.34, "asymmetry": 0.21, "isotope": "17O", "quadrupole_coupling_size_MHz": 5.16, "highest_NQR_line_MHz": 1.53}, "F1": {"Vzz_1e21_V_per_m2": 17.1, "asymmetry": 0.05}, "F2": {"Vzz_1e21_V_per_m2": 17.0, "asymmetry": 0.04}, "F3": {"Vzz_1e21_V_per_m2": 17.1, "asymmetry": 0.07}, "F4": {"Vzz_1e21_V_per_m2": 17.0, "asymmetry": 0.07}}}, "structure": {"cell": {"a": 9.255, "b": 19.455, "c": 8.141, "beta": 106.77}, "sites": [["Li", "8f", 0.068, 0.0625, 0.02], ["Li", "8f", 0.1849, 0.1876, -0.0111], ["P", "4e", 0, 0.1878, 0.25], ["P", "4e", 0, 0.6889, 0.25], ["P", "8f", 0.2431, 0.0632, 0.7524], ["O", "8f", 0.0609, 0.1499, 0.1264], ["O", "8f", 0.1272, 0.0265, 0.6161], ["O", "8f", 0.1229, 0.2733, 0.8747], ["O", "8f", 0.1956, 0.0999, 0.888], ["F", "8f", 0.0716, 0.3625, 0.6513], ["F", "8f", 0.121, 0.2392, 0.35], ["F", "8f", 0.1284, 0.4873, 0.163], ["F", "8f", 0.171, 0.3863, 0.332]], "relaxed_in": "r²SCAN", "starting_structure": "a calculated one from the Materials Cloud three-dimensional crystals database, as copied in the data set Massive Atomic Diversity"}, "ground_state": {"method": "r²SCAN", "program": "dft", "energy_above_hull_meV_per_atom": 0, "magnetic_order": "none"}, "notes_on_the_results": {"notes": ["Where the asymmetry is near 1, Vzz's sign and axis say little."]}, "run_times": {"this_property": ["r²SCAN single point with electric field gradients (48 atoms, 60 k-points): 22 s on 16 vCPUs (AMD EPYC)."]}}